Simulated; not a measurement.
{"formula": "Pt(SO4)2", "space_group": "C2/m", "property": "Seebeck coefficient against doping and temperature", "of": {"carriers": "electrons"}, "method": {"name": "Boltzmann equation at a constant relaxation time, on HSE06's bands with spin–orbit coupling, as our own script fitted them to its levels and r²SCAN's", "program": "The DFT code and BoltzTraP2 26.3.1", "known_error": "In our only tests with gaps over 1 eV in r²SCAN, on three oxides and TiCoSb, whose gaps reach 2.2 eV, it fell short of all 14 measured coefficients, typically by a third."}, "notes": ["BoltzTraP2 interpolated the bands from 178 k-points that symmetry leaves distinct, and misses further points near the edges by about 1 meV.", "Each mass is that of one parabolic band with as many electrons and the same conductivity or Seebeck coefficient.", "The values without an axis are for grains of all orientations side by side. In so low a symmetry the axes are the conductivity's principal ones, which are found anew at each doping and temperature.", "While one sign of carrier conducts, the coefficient depends on how the relaxation time changes with energy, and not on its length. The second set of values has scattering in proportion to the density of states, which in doped crystals missed measurements by more, nearly always falling short, and sometimes had the wrong sign.", "Doping only moves the Fermi level in the static crystal's bands, which is crude at 10²¹ per cm³. Phonon drag and polarons are left out, and whether the crystal can be so doped or so heated isn't calculated.", "The remaining notes are on the crystal's structure and ground state.", "In our tests on compounds of Rh, Ir, Pd, Pt or Au with oxygen or a halogen, the gap in r²SCAN+rVV10 was typically 30 to 50% narrower than HSE06's, which may itself be too wide."], "caution": "Some of these results are doubtful; see the notes after them.", "structure": {"cell": {"a": 9.608, "b": 6.564, "c": 4.546, "beta": 100.89}, "sites": [["Pt", "2a", 0, 0, 0], ["S", "4i", 0.1972, 0, 0.6567], ["O", "4i", 0.1746, 0, 0.3194], ["O", "4i", 0.3455, 0, 0.7639], ["O", "8j", 0.115, 0.1759, 0.765]], "relaxed_in": "r²SCAN+rVV10", "starting_structure": "a calculated one from the Alexandria database"}, "values": {"net_doping_per_cm3": [1e+18, 1e+19, 1e+20, 1e+21], "seebeck_coefficient_microvolt_per_K": {"300 K": [-636, -439, -248, -97], "600 K": [-736, -538, -341, -155], "900 K": [-786, -588, -390, -197]}, "seebeck_coefficient_with_scattering_by_density_of_states_microvolt_per_K": {"300 K": [-559, -362, -172, -19], "600 K": [-664, -465, -269, -88], "900 K": [-727, -529, -331, -142]}, "seebeck_coefficient_by_axis_microvolt_per_K": {"best conducting": {"300 K": [-653, -455, -265, -116], "600 K": [-754, -555, -358, -170], "900 K": [-799, -601, -403, -208]}, "second": {"300 K": [-608, -411, -217, -42], "600 K": [-689, -491, -293, -101], "900 K": [-740, -542, -344, -150]}, "third": {"300 K": [-612, -414, -220, -48], "600 K": [-693, -494, -297, -104], "900 K": [-744, -545, -347, -153]}}, "conductivity_over_relaxation_time_1e18_per_ohm_m_s": {"300 K": [0.009, 0.09, 0.85, 6.0], "600 K": [0.0052, 0.052, 0.51, 4.1], "900 K": [0.0034, 0.034, 0.34, 3.0]}, "conductivity_over_relaxation_time_by_axis_1e18_per_ohm_m_s": {"best conducting": {"300 K": [0.017, 0.17, 1.6, 13], "600 K": [0.011, 0.11, 1.1, 9.7], "900 K": [0.008, 0.08, 0.79, 7.2]}, "second": {"300 K": [0.0073, 0.072, 0.67, 3.4], "600 K": [0.0031, 0.031, 0.29, 1.9], "900 K": [0.0016, 0.016, 0.16, 1.2]}, "third": {"300 K": [0.0029, 0.028, 0.26, 1.4], "600 K": [0.0012, 0.012, 0.12, 0.79], "900 K": [0.00067, 0.0066, 0.065, 0.5]}}, "fermi_level_above_the_conduction_band_bottom_eV": {"300 K": [-0.13, -0.07, 0.0, 0.08], "600 K": [-0.33, -0.21, -0.09, 0.04], "900 K": [-0.56, -0.38, -0.2, -0.01]}, "conductivity_mass_in_electron_masses": {"300 K": [3.1, 3.1, 3.3, 4.7], "600 K": [5.4, 5.4, 5.5, 6.8], "900 K": [8.2, 8.2, 8.3, 9.5]}, "seebeck_mass_in_electron_masses": {"300 K": [3.0, 3.0, 3.1, 3.5], "600 K": [3.3, 3.3, 3.3, 3.2], "900 K": [3.2, 3.2, 3.2, 3.1]}, "highest_power_factor_over_relaxation_time_1e10_W_per_m_K2_s": {"300 K": 6.6, "600 K": 10, "900 K": 11}, "doping_at_that_power_factor_per_cm3": {"300 K": 4e+20, "600 K": 7e+20, "900 K": 1e+21}, "seebeck_coefficient_at_that_power_factor_microvolt_per_K": {"300 K": -152, "600 K": -182, "900 K": -197}, "gap_of_these_bands_eV": 3.68}, "ground_state": {"method": "r²SCAN+rVV10", "program": "dft", "energy_above_hull_meV_per_atom": 0, "magnetic_order": "none"}, "notes_on_the_results": {"notes": ["The bands are r²SCAN's, corrected by a fit to HSE06's own levels at 56 k-points. Near the edges the fit misses a point that is left out of it by about 2 meV, on average.", "The bands have a gap of 3.68 eV, against a gap of 2.28 eV in r²SCAN with spin–orbit coupling.", "Within 0.3 eV of their bottom, the conduction bands have minima at the zone-boundary point k = (1, 0, −0.5) (one valley). Here k is in the reciprocal axes of the conventional cell. Valleys with a barrier of under 15 meV between them count as one.", "The highest power factor is sought among the dopings of 10¹⁷ to 10²¹ per cm³ that give the coefficient the carriers' own sign, and leave the Fermi level within 0.5 eV of the gap. At 900 K it is still rising at one of those limits.", "The remaining notes are on the crystal's structure and ground state.", "Learned potentials relaxed some other structures of this formula and put them higher, and DFT didn't calculate them, so one may still be lower."]}, "run_times": {"this_property": ["r²SCAN single point, 2 runs (11 atoms): 7 s (64 k-points) and 14 s (288 k-points) on 4 vCPUs (AMD EPYC).", "r²SCAN single point with band energies (11 atoms, 64 k-points, bands at 142 k-points): 7 s on 16 vCPUs (AMD EPYC).", "r²SCAN single point with band energies, 2 runs (11 atoms, 64 k-points): 8 s (bands at 21 k-points) and 13 s (bands at 34 k-points) on 4 vCPUs (AMD EPYC).", "r²SCAN+SOC single point with band energies, 4 runs (11 atoms, 64 k-points): from 8 s (bands at 14 k-points) to 18 s (bands at 89 k-points) on 16 vCPUs (AMD EPYC), summing to 52 s.", "Gaussian-process model of a hybrid's correction to the bands, 3 runs: 1 s each on 4 vCPUs (AMD EPYC), summing to 3 s.", "HSE06+SOC single point with band energies, 2 runs (11 atoms, 36 k-points, light settings): 44 s (bands at 19 k-points) and 50 s (bands at 23 k-points) on 16 vCPUs (AMD EPYC).", "BoltzTraP2, band interpolation and Boltzmann transport (11 atoms, 7 bands, 178 irreducible k-points): 6 s on 4 vCPUs (AMD EPYC).", "BoltzTraP2, band interpolation and search for valleys (11 atoms, 7 bands, 178 irreducible k-points): 2 s on 4 vCPUs (AMD EPYC).", "Together these used 44 vCPU-minutes."]}}